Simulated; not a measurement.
{"formula": "Sr6In2ON", "space_group": "Fm-3m", "property": "Bader charges", "method": {"name": "r²SCAN+rVV10, with Bader's analysis of the density", "program": "our DFT code", "known_error": "In our tests on over 100 crystals, our DFT code's and VASP's mean charges of an element differed by 0.01 e in the median, and by about 0.3 e at most, in perchlorates, where our DFT code's match a calculation with all the electrons."}, "notes": ["A Bader charge is not an oxidation state: in a salt it's usually smaller, and in an alloy it also counts how the atoms share the space.", "Our own script averages the atoms' charges, and gives any maximum of the density on a bond between two like atoms of a non-metal or metalloid to those atoms.", "The remaining notes are on the crystal's structure and ground state.", "r²SCAN+rVV10 can choose the wrong magnetic order, or give one to a crystal that really has none."], "caution": "The crystal's structure or ground state is in some doubt; see the notes after the results.", "values": {"mean_charges_e": {"Sr": 1.31, "In": -2.11, "O": -1.57, "N": -2.04}, "mean_basin_volumes_Å3": {"Sr": 21.4, "In": 58.3, "O": 18.3, "N": 21.0}}, "structure": {"cell": {"a": 10.435}, "sites": [["Sr", "24e", 0.252, 0, 0], ["In", "8c", 0.25, 0.25, 0.25], ["O", "4a", 0, 0, 0], ["N", "4b", 0.5, 0.5, 0.5]], "relaxed_in": "r²SCAN+rVV10", "starting_structure": "a calculated one from the Alexandria database"}, "ground_state": {"method": "r²SCAN+rVV10", "program": "our DFT code", "energy_above_hull_meV_per_atom": 0, "magnetic_order": "antiferromagnetic"}, "notes_on_the_results": {"notes": ["The remaining notes are on the crystal's structure and ground state.", "In its magnetic order, a distortion strains the crystal by up to 0.4% and shifts atoms by up to 0.03 Å, which is averaged out in the structure that is given.", "In r²SCAN+rVV10, a gap as narrow as this crystal's is often half the real one, or less."]}, "run_times": {"this_property": ["Our DFT code, r²SCAN+rVV10 single point with Bader charges (20 atoms, 64 k-points, spin-polarised): 39 s on 16 vCPUs (AMD EPYC)."]}}